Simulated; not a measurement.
{"formula": "HfNiRhGa", "space_group": "F-43m", "property": "Bader charges", "method": {"name": "r²SCAN, with Bader's analysis of the density", "program": "our DFT code", "known_error": "In our tests on over 100 crystals, our DFT code's and VASP's mean charges of an element differed by 0.01 e in the median, and by about 0.3 e at most, in perchlorates, where our DFT code's match a calculation with all the electrons."}, "notes": ["A Bader charge is not an oxidation state: in a salt it's usually smaller, and in an alloy it also counts how the atoms share the space.", "Our own script averages the atoms' charges, and gives any maximum of the density on a bond between two like atoms of a non-metal or metalloid to those atoms.", "Electrons between the atoms, as in an electride, count as an atom's unless the density has a maximum there.", "The values leave out spin–orbit coupling."], "caution": "The crystal's structure or ground state is in some doubt; see the notes after the results.", "values": {"mean_charges_e": {"Hf": 1.66, "Ni": -0.53, "Rh": -1.27, "Ga": 0.14}, "mean_basin_volumes_Å3": {"Hf": 12.4, "Ni": 13.8, "Rh": 18.8, "Ga": 13.5}}, "structure": {"cell": {"a": 6.165}, "sites": [["Hf", "4a", 0, 0, 0], ["Ni", "4c", 0.25, 0.25, 0.25], ["Rh", "4d", 0.75, 0.75, 0.75], ["Ga", "4b", 0.5, 0.5, 0.5]], "relaxed_in": "r²SCAN", "starting_structure": "a calculated one from the Open Quantum Materials Database"}, "ground_state": {"method": "r²SCAN", "program": "our DFT code", "energy_above_hull_meV_per_atom": 91, "magnetic_order": "antiferromagnetic"}, "notes_on_the_results": {"notes": ["The remaining notes are on the crystal's structure and ground state.", "DFT often gives a metal weak moments that the real one lacks, so this one's may not be real."]}, "run_times": {"this_property": ["Our DFT code, r²SCAN single point with Bader charges (8 atoms, 2,048 k-points, spin-polarised): 71 s on 16 vCPUs (AMD EPYC)."]}}